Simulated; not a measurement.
{"formula": "CaRh2IrGa4", "space_group": "R-3m", "property": "plasma frequency and Fermi velocity", "method": {"name": "r²SCAN", "program": "The DFT code and BoltzTraP2 26.3.1", "known_error": "In our tests on 28 metals, its plasma frequencies missed the measured ones by 13% in the median and were mostly too high, most of all in the magnets Fe and FeSn, at 1.7 and 2.6 times the measured."}, "notes": ["BoltzTraP2 interpolated the bands from 512 irreducible k-points. The sums over the Fermi surface are at 300 K, without spin–orbit coupling. The plasma frequency is Drude's, unscreened. All electrons are taken to have one mean free path λ, which isn't calculated. Correlations that make electrons heavier are left out."], "values": {"plasma_frequency_eV": 3.88, "rms_fermi_velocity_1e5_m_per_s": 4.81, "resistivity_times_mean_free_path_1e-16_ohm_m2": 19.1, "lowest_plasma_frequency_eV": 1.29, "highest_plasma_frequency_eV": 4.66, "resistivity_times_mean_free_path_along_best_axis_1e-16_ohm_m2": 13.4, "resistivity_times_mean_free_path_along_worst_axis_1e-16_ohm_m2": 123}, "structure": {"cell": {"a": 4.187, "c": 26.733}, "sites": [["Ca", "3a", 0, 0, 0], ["Rh", "6c", 0, 0, 0.234], ["Ir", "3b", 0, 0, 0.5], ["Ga", "6c", 0, 0, 0.1321], ["Ga", "6c", 0, 0, 0.4037]], "relaxed_in": "r²SCAN", "starting_structure": "a calculated one from the Alexandria database"}, "ground_state": {"method": "r²SCAN", "program": "dft", "energy_above_hull_meV_per_atom": 97, "magnetic_order": "none"}, "notes_on_the_results": {"notes": ["The plasma frequency is 4.66 eV in the ab plane and 1.29 along c, with a root mean square of 3.88. On their own k-mesh, these sums have 0.42 states per eV and atom at the Fermi level.", "The resistivity times λ is 13.4 × 10⁻¹⁶ Ω m² in the ab plane and 123 along c, with a harmonic mean of 19.1."]}, "run_times": {"this_property": ["r²SCAN single point with band energies (8 atoms, 392 k-points, bands at 72 k-points): 25 s on 4 vCPUs (Intel Xeon).", "r²SCAN single point with band energies, 4 runs (8 atoms, 392 k-points): from 7 s (bands at 512 k-points) to 17 s (bands at 320 k-points) on 16 vCPUs, summing to 48 s.", "BoltzTraP2, band interpolation and Boltzmann transport, 3 runs (8 atoms, 5 bands): from 9 s (512 irreducible k-points) to 10 s (198 irreducible k-points) on 4 vCPUs (AMD EPYC), summing to 29 s.", "Together these used 16 vCPU-minutes."]}}